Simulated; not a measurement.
{"formula": "PbVI4", "space_group": "C2/m", "property": "refractive index and optical absorption", "method": {"name": "r²SCAN+U+rVV10 by independent particles, moved to HSE06's gap, without excitons, local fields, phonons or spin–orbit coupling", "program": "dft", "known_error": "We have no test on magnets, and in our tests on 54 other crystals with direct gaps over 1.2 eV, it missed the refractive index measured below the gap by 3% on average."}, "notes": ["The onsets share the error of HSE06's gap. In our tests on 44 magnetic insulators of 3d metals, HSE06 missed the measured gap, mostly an edge of absorption, by 0.7 eV on average, and was usually too wide.", "Coordinates of k are in the reciprocal axes of the conventional cell.", "The remaining notes are on the crystal's structure and ground state.", "In our tests on five chlorides and bromides, the gap in r²SCAN with a U was up to 1.5 eV too narrow.", "With spin–orbit coupling a gap in r²SCAN+U+rVV10 is usually too narrow, so it needn't be nearer the real one than the gap without.", "r²SCAN+U+rVV10 can choose the wrong magnetic order, or give one to a crystal that really has none."], "caution": "Some of these results are doubtful; see the notes after them.", "structure": {"cell": {"a": 16.001, "b": 4.278, "c": 7.711, "beta": 120.47}, "sites": [["Pb", "2a", 0, 0, 0], ["V", "2d", 0, 0.5, 0.5], ["I", "4i", 0.1202, 0, 0.4833], ["I", "4i", 0.3715, 0, 0.0686]], "relaxed_in": "r²SCAN+U+rVV10 (U = 1 eV on V)", "starting_structure": "a calculated one from the Alexandria database"}, "values": {"refractive_index_at_long_wavelengths": 2.32, "electronic_permittivity": 5.4, "refractive_index_at_589_nm": 2.47, "refractive_index_at_589_nm_by_polarisation": {"at 42° from a": 2.37, "along b": 2.47, "at 11° from c": 2.56}, "birefringence_at_long_wavelengths": 0.15, "birefringence_at_589_nm": 0.188, "abbe_number": 12, "onset_of_direct_absorption_at_1_per_μm_eV": 3.15, "onset_above_band_gap_eV": 0.24, "onset_of_direct_absorption_at_10_per_μm_eV": 3.84, "direct_absorption_at_589_nm_per_μm": 0, "efficiency_of_an_ideal_solar_cell_0.5_μm_thick_by_direct_absorption_percent": 3.6}, "ground_state": {"method": "r²SCAN+U+rVV10", "program": "dft", "energy_above_hull_meV_per_atom": 33, "magnetic_order": "ferromagnetic", "kind_of_order_is_decided_in_this_method": false}, "notes_on_the_results": {"notes": ["Every transition is moved up by 0.48 eV, which makes the least direct gap 2.93 eV, as in HSE06. That is also its band gap, to within 0.02 eV.", "The transition across r²SCAN+U+rVV10's least direct gap, at a point near k = (0.97, 0, −0.06), is weak: its Kane energy 2|p|²/m is 0.14 eV, as a mean over polarisations. The first transition at that point whose mean Kane energy is 1 eV or more lies 0.90 eV higher.", "Some polarisation reaches 1 per μm at 3.02 eV, and at 3.26 eV all of them do, a spread of 0.24 eV. The first polarisation lies at 46° from c and the last at 21° from a, 85° apart.", "Up to 10 eV, the mean ε₂, smoothed by 0.1 eV, has peaks of 11 at 5.0 eV and 4.6 at 8.7 eV.", "Sunlight (AM1.5G) offers 2.4 mA/cm² above the band gap of 2.91 eV, of which a film 500 nm thick on a mirror, with no reflection at its front, absorbs 1.5. With only the radiative loss of a perfect absorber with that gap, a film's efficiency would be 3.6%.", "In a magnet one shift for all transitions is crude, and those within an ion's own shell, which colour many such crystals, are missing. Local fields would lower the index and the absorption most for light polarised perpendicular to its layers. In our tests on four layered semiconductors, that index less the one within the layers was 0.2 to 0.6 too high, so a large birefringence may be half the real one, and a small one many times too small or of the wrong sign. If p, d or f levels of Pb and I form a band edge, spin–orbit coupling mixes them, which can brighten a weak or forbidden transition, though not one that parity forbids, and can shrink the spread between polarisations.", "Spin–orbit coupling, which is left out, narrows the band gap by an estimated 0.42 eV, and may move the onsets by as much. The Abbe number would be lower, with the edge so near to blue light. A solar cell's efficiency could be far from this one.", "The remaining notes are on the crystal's structure and ground state.", "The magnetic order is undecided, since the lowest states are too close to rank with confidence.", "The gap depends on the order: in r²SCAN+U+rVV10 and on the same k-points, another state, with opposed spins and no net moment, has a gap that is 0.30 eV wider."]}, "run_times": {"this_property": ["HSE06 single point with band energies (6 atoms, 36 k-points, bands at 7 k-points, spin-polarised): 37 s on 16 vCPUs (Intel Xeon).", "r²SCAN+U+rVV10 single point with independent-particle optics (6 atoms, 240 k-points, 120-point k-mesh for the optics, 93 bands, k·p interpolation between the k-points, spin-polarised): 56 s on 16 vCPUs (Intel Xeon).", "r²SCAN+U+rVV10 single point with independent-particle optics (6 atoms, 240 k-points, 1 k-point for the optics, 19 empty bands, spin-polarised): 44 s on 16 vCPUs (Intel Xeon).", "Together these used 37 vCPU-minutes."]}}